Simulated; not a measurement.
{"formula": "ScPtSb", "space_group": "F-43m", "property": "point defect", "of": {"defect": "Sb vacancy"}, "method": {"name": "DD-RSH-CAM supercell at one k-point, with the atoms held where r²SCAN left them after a search in PBEsol, and corrected for its size", "program": "VASP 6.6.1, with our DFT code for the band gap and the permittivities, our DFT code for the step to the valence-band top, and pydefect 0.10.1 for the correction", "known_error": "This sort of defect wasn't checked systematically, but donors' levels deeper than 0.1 eV were 0.4 eV from measured ones on average, and anion vacancies' 0.2 eV. Any check of this hybrid's levels against measurement, here or in the notes, used r²SCAN's step from the supercell's highest filled level to the valence-band top. None was repeated with the hybrid's own step, which is used here. That step is calculated in our DFT code, and is taken to be the same in VASP."}, "notes": ["The remaining notes are on the crystal's structure and ground state.", "With spin–orbit coupling a gap in r²SCAN is usually too narrow, so it needn't be nearer the real one than the gap without."], "caution": "Some of these results are doubtful; see the notes after them.", "values": {"host_band_gap_eV": 0.75, "stable_charges": [0, -1, -2], "further_charges_may_be_stable": true, "transition_levels": [{"charges": "0/-1", "above_valence_band_eV": 0.29, "below_conduction_band_eV": 0.46}, {"charges": "-1/-2", "above_valence_band_eV": 0.5, "below_conduction_band_eV": 0.25}]}, "structure": {"cell": {"a": 6.352}, "sites": [["Sc", "4a", 0, 0, 0], ["Pt", "4c", 0.25, 0.25, 0.25], ["Sb", "4b", 0.5, 0.5, 0.5]], "relaxed_in": "r²SCAN", "starting_structure": "a calculated one from the Materials Project"}, "ground_state": {"method": "r²SCAN", "program": "our DFT code", "energy_above_hull_meV_per_atom": 0, "magnetic_order": "none"}, "notes_on_the_results": {"notes": ["Charges from +3 to −3 were calculated, in a supercell of 48 atoms whose images lie 11.0 Å apart. There, at one mean-value k-point, away from Γ, VASP relaxed 19 defect structures with PBEsol, and then, with r²SCAN, the best at each charge that the defect held. A relaxation stops, often at its first step in the second functional, once it is predicted to gain under 4 meV more in the first or 8 meV in the second, and that gain is counted. One that runs out of steps may have up to 50 meV left. The size correction (after Kumagai and Oba) uses a static permittivity of 18.7.", "VASP then ran DD-RSH-CAM on five of the defect's structures and on the perfect cell, with the atoms held. Those are the states that were stable in r²SCAN or might become so, and the hybrid hasn't tested any other charge. The valence-band top is the perfect cell's highest level, moved by DD-RSH-CAM's own step from its k-point to the true top, and the gap of 0.8 eV is DD-RSH-CAM's by our DFT code. These values leave out spin–orbit coupling, which narrows the ground state's gap by 0.16 eV. The step from the perfect cell's highest filled level to the valence-band top is 0.58 eV, by two DD-RSH-CAM runs in our DFT code on r²SCAN's structures: the perfect supercell at its one k-point, and the crystal's own cell on a k-mesh. Having only one k-point shifts that level, usually downwards through the exact exchange, and counting the step from it cancels that error. DD-RSH-CAM's share of exact exchange falls from 100% at short range to 6% at long range, which is the inverse of the crystal's electronic permittivity, and is half way between at 0.4 Å. Where a band edge is made of d levels whose shell isn't full, DD-RSH-CAM's gap can be far too wide: by 1 to 3 eV in the monoxides from MnO to NiO (Liu et al., 2020, J. Phys.: Condens. Matter 32, 015502). In our tests it is 0.7 eV too wide in TiO₂, whose shell is empty, and in LiCoO₂, whose cobalt has no moment, it is 6.5 eV where HSE06 gives 4.2.", "A carrier is widely spread in the hybrid. In so small a cell its exchange with itself and the size correction then make its level too deep, so that isn't settled.", "A charge of +1 or −3 isn't counted, since its last carriers may belong to the host, and stay near the defect only in so small a cell. But it may be a real state of the defect.", "As the Fermi level rises through the gap, the defect's charge seems to go from +1 to 0, then −1, then −2, then −3. (+1/0) isn't settled, and came out 0.08 eV above the valence-band top and 0.68 eV below the conduction-band bottom. (0/−1) lies 0.29 eV above the valence-band top and 0.46 eV below the conduction-band bottom. (−1/−2) lies 0.50 eV above the valence-band top and 0.25 eV below the conduction-band bottom.", "Counting from the valence-band top, the study from r²SCAN's energies, in HSE06's gap of 0.9 eV, has (0/−1) at 0.26 eV; (−1/−2) at 0.49 eV. That puts (0/−1) 0.68 eV and (−1/−2) 0.45 eV below HSE06's conduction-band bottom.", "At a charge of +1, its 4 nearest Pt (at first 2.75 Å away) move about 0.1 Å outwards, and its 6 nearest Sc (at first 3.18 Å away) move by under 0.05 Å on average. At a charge of 0, with one unpaired electron and 61% of the atoms' spin on six Sc and one Pt, its 4 nearest Pt (at first 2.75 Å away) move about 0.1 Å outwards, and its 6 nearest Sc (at first 3.18 Å away) move about 0.05 Å inwards. At a charge of −1, its 4 nearest Pt (at first 2.75 Å away) move about 0.1 Å outwards, and its 6 nearest Sc (at first 3.18 Å away) move about 0.1 Å inwards. At a charge of −2, with one unpaired electron and 53% of the atoms' spin on three Sc and two Pt, its 4 nearest Pt (at first 2.75 Å away) move about 0.1 Å outwards, and its 6 nearest Sc (at first 3.18 Å away) move about 0.1 Å inwards. At a charge of −3, its 4 nearest Pt (at first 2.75 Å away) move about 0.1 Å outwards, and its 6 nearest Sc (at first 3.18 Å away) move about 0.15 Å inwards.", "At a charge of −3 a carrier has a wide orbital, which in so small a cell gains up to 0.12 eV too much by exchange with itself, so it may be bound that much less.", "That near the conduction-band bottom, and at so high a charge, (−1/−2) and (−2/−3) may not lie in the gap at all, given the error of the correction for the cell's size.", "The charge −1 is stable by only 0.11 eV, which is within this method's error, so it may not be stable at all.", "Separate calculations, on this crystal or similar ones, suggest that, at a charge of −3, the vacancy may have a lower structure than this search found, in which an atom of another element has left its own site for the empty one. So the values that this is estimated to change most aren't given, and others may be off by some tenths of an eV. The other values and notes are for the structures that were found, which may persist behind a barrier that wasn't calculated.", "The remaining notes are on the crystal's structure and ground state.", "Without spin–orbit coupling, a narrow gap in r²SCAN of a compound of Sb, Te, Hg or Tl can be too wide as well as too narrow."]}, "run_times": {"this_property": ["Our DFT code, r²SCAN DFPT permittivity and Born charges with their ground state (3 atoms, 7×7×7 k-mesh, further k-points of its own for the field's response): 14 s on 4 vCPUs (AMD EPYC).", "Our DFT code, RPA@r²SCAN dielectric matrix at one q-point with its ground state (3 atoms, 2×2×2 k-mesh, 575 empty bands, 150 eV screening cutoff): 5 s on 4 vCPUs (AMD EPYC).", "Our DFT code, DD-RSH-CAM single point (3 atoms, 6×6×6 k-mesh): 14 s on 16 vCPUs (AMD EPYC).", "Our DFT code, r²SCAN single point (3 atoms, 5×5×5 k-mesh): 4 s on 4 vCPUs (Intel Xeon).", "Our DFT code, HSE06 single point (3 atoms, 6×6×6 k-mesh): 6 s on 16 vCPUs (AMD EPYC).", "Our DFT code, r²SCAN single point with band energies (3 atoms, 7×7×7 k-mesh, bands at 4 k-points): 6 s on 4 vCPUs (AMD EPYC).", "Our DFT code, r²SCAN DFPT Γ-point phonons, permittivity and Born charges with their ground state (3 atoms, 7×7×7 k-mesh, further k-points of its own for the field's response): 21 s on 4 vCPUs (Intel Xeon).", "pydefect, finite-size charge corrections, 25 runs: 1 to 2 s each on 4 vCPUs, summing to 49 s.", "Our DFT code, DD-RSH-CAM single point of the perfect supercell for the step to the valence-band top (48 atoms, 1 k-point): 40 s on 16 vCPUs (Intel Xeon).", "Our DFT code, DD-RSH-CAM single point with band edges for the step to the valence-band top (3 atoms, 392 k-points): 26 s on 16 vCPUs (Intel Xeon).", "Its runs, timed or not, include those on the perfect crystal, and the semilocal search for the defect's structures."]}}